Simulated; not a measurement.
{"formula": "La2MnAgC", "space_group": "P4/mmm", "property": "optical response and colour of a metal", "method": {"name": "r²SCAN", "program": "dft", "known_error": "In our tests on 21 metals, its reflectance near 633 nm missed the measured one by 4 percentage points in the median, but by 19 to 28 in copper, TiN and AuAl₂, and in an earlier test by 38 in VN."}, "notes": ["The spectrum is that of independent particles, without local fields or spin–orbit coupling. The free electrons' damping isn't calculated, but taken as 0.1 eV. The transitions between bands are smeared by 0.1 eV, and their lifetimes, which would smooth peaks and dips, are left out.", "A reflectance is a flat surface's at normal incidence, and the colour is that of its mirror reflection in daylight. They and ε are means over polarisations. The film is free-standing and has that mean ε, and the sunlight is AM1.5G. The sphere is far smaller than the wavelength, and a value for a range is a mean over photon energy. The dip is the lowest clear local minimum from 390 to 750 nm, and its place is only rough.", "r²SCAN puts the filled d bands of Ag too high, so any transitions from them begin too low, in a true metal by some tenths of an eV. These are the figures of the magnetic order that is given, and can change much with that order. The plasma energy and colour can be far off if the moments are false. r²SCAN misplaces the f levels of La, so the transitions from or to them are unreliable.", "The lowest plasmon is taken as the first energy at which ε₁ rises through zero with an ε₂ under 2, or under 5 if that zero is sharp. The strongest peak of energy loss can lie far higher. Over 8 eV ε₁ often grazes zero, so the plasmon can be many eV wide, and another zero could have counted. Its energy hasn't been tested against measurement.", "The remaining notes are on the crystal's structure and ground state.", "r²SCAN can give a metal moments that are too large, or that the real one lacks, and can choose the wrong order."], "values": {"unscreened_plasma_energy_of_free_electrons_eV": 2.78, "least_unscreened_plasma_energy_over_polarisations_eV": 2.19, "polarisation_of_plasmon_and_onset": "across c", "lowest_plasmon_eV": 10.98, "interband_onset_eV": null, "reflectance_percent": {"450 nm": 40, "550 nm": 48, "633 nm": 44, "650 nm": 43}, "permittivity_at_633_nm": {"ε1": 3.4, "ε2": 14}, "dip_in_reflectance": {"wavelength_nm": 660, "reflectance_percent": 42}, "interband_ε2": {"0.5 eV": 47, "0.75 eV": 34, "1 eV": 24, "1.25 eV": 20, "1.5 eV": 15, "2 eV": 14, "3 eV": 9.3, "5 eV": 7.2}, "colour_CIELAB": {"L*": 74, "a*": -4, "b*": 6, "C*": 7}, "sunlight_absorbed_by_an_opaque_piece_percent": 49, "daylight_through_a_10_nm_film_percent": 32, "width_of_hyperbolic_range_eV": 0.0, "absorption_of_a_small_sphere_in_water_um2_per_um3": {"400 to 700 nm": 21, "700 to 1350 nm": 8.4}, "mean_interband_ε2_from_800_to_2500_nm": 26}, "structure": {"cell": {"a": 5.357, "c": 3.947}, "sites": [["La", "2e", 0, 0.5, 0.5], ["Mn", "1a", 0, 0, 0], ["Ag", "1c", 0.5, 0.5, 0], ["C", "1b", 0, 0, 0.5]], "relaxed_in": "r²SCAN", "starting_structure": "a calculated one from the Alexandria database"}, "ground_state": {"method": "r²SCAN", "program": "dft", "energy_above_hull_meV_per_atom": 7, "magnetic_order": "antiferromagnetic"}, "notes_on_the_results": {"notes": ["The free electrons' plasma energy is 2.78 eV (3.0 across c and 2.2 along c). The plasmon is given for light polarised across c, where the crystal conducts best. That polarisation's ε₁ first rises through zero at 1.61 eV, but with an ε₂ of 11 that is too damped to count as a plasmon. The lowest zero that is sharp, or has little loss, is the plasmon at 10.98 eV.", "Up to 8 eV, the mean ε₂ of the transitions between bands has a local peak of 7.2 at 5.0 eV. For light polarised across c, the ε₂ of the transitions between bands is already over 1 at 0.3 eV, the lowest energy that is looked at, so no onset is given. A clear window, in which it stays under 1 just above the plasmon, is looked for only where the plasmon lies under 5 eV.", "The absorption of a small sphere of it in water has no strong, clear peak between 0.5 and 5 eV, but rises to 56 μm² per μm³ by 5 eV. The sphere's plasmon needs ε₁ near −3.5 and a small ε₂.", "From 0.59 eV to 1.44 eV, ε₁ is negative for one polarisation and positive for another, and that is the widest of several such stretches. But to count as hyperbolic it has to be larger in size than ε₂ in both, and no such range is 0.05 eV wide. Within that stretch it comes nearest at 1.08 eV, where ε is −12 + 22i across c and 13 + 24i along c."]}, "run_times": {"this_property": ["r²SCAN single point with independent-particle optics (10 atoms, 392 k-points, 196-point k-mesh for the optics, 183 bands, k·p interpolation between the k-points, spin-polarised): 49 s on 16 vCPUs (AMD EPYC)."]}}